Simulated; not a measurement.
{"formula": "Ru2PdPt9", "space_group": "P4/mmm", "property": "orbital make-up of the electronic states", "method": {"name": "r²SCAN, with Löwdin's projections of the states", "program": "our DFT code", "known_error": "In our tests on 61 crystals, our DFT code and VASP agreed within 0.05 eV on a centre and 1 point on a share nine times in ten, but another choice of orbitals often changes a share by 10 to 60% of itself, and typically moves a centre by 0.1 eV, or by 0.3 for an early metal's d and 0.7 for a metal's p."}, "notes": ["Our DFT code projects the states on free atoms' orbitals, made orthogonal by Löwdin's method, and our own script averages over energy, so counts and shares are approximate.", "A shell's centre is the mean energy of the middle 80% of its filled states, over all its element's atoms, and its marks are the means around their 10% and 90% points. Its count includes its share of the bonds, so a formally empty shell has one too.", "Energies are from the Fermi level, and states are counted down to −12 eV. A shell may have gaps between its marks, so its centre is a mean and needn't be a level. Weight in a distant band can pull a mark far out, and the centre too.", "Densities of states are of both spins, and are converged to about 5%, except beside narrow peaks and in dips. Those at the Fermi level are averaged over about 0.1 eV, so beside a steep edge they take in its tail.", "The rest of the states lies in shells that aren't named, such as most elements' outer s, or in no orbital, as between the atoms. Most metals' empty p shells aren't projected on, so their neighbours' counts and shares take in part of that weight.", "These states are calculated without spin–orbit coupling, which would split Pt 5d.", "The remaining notes are on the crystal's structure and ground state.", "The magnetic orders were compared without spin–orbit coupling, which is strong on Ru, and can change which is lowest.", "r²SCAN can give a metal moments that are too large, or that the real one lacks, and can choose the wrong order."], "structure": {"cell": {"a": 3.924, "c": 11.774}, "sites": [["Ru", "2g", 0, 0, 0.3311], ["Pd", "1a", 0, 0, 0], ["Pt", "1c", 0.5, 0.5, 0], ["Pt", "2e", 0, 0.5, 0.5], ["Pt", "2h", 0.5, 0.5, 0.3349], ["Pt", "4i", 0, 0.5, 0.1697]], "relaxed_in": "r²SCAN", "starting_structure": "a calculated one from the Alexandria database"}, "values": {"filled_shells": {"Ru 4d": {"electrons_per_atom": 7.0, "centre_eV": -3.15, "lower_mark_eV": -6.2, "upper_mark_eV": -0.6}, "Pd 4d": {"electrons_per_atom": 9.2, "centre_eV": -2.84, "lower_mark_eV": -5.5, "upper_mark_eV": -0.7}, "Pt 5d": {"electrons_per_atom": 8.9, "centre_eV": -3.59, "lower_mark_eV": -6.2, "upper_mark_eV": -0.8}}, "states_at_the_fermi_level_per_eV_per_atom": 1.22, "mean_states_per_eV_per_atom_in_ranges_from_the_fermi_level": {"−1.5 to 0 eV": 1.18, "−0.3 to 0 eV": 1.29, "0 to 0.3 eV": 1.13, "0 to 1.5 eV": 0.75}, "shares_at_the_fermi_level_percent": {"Pt 5d": 71, "Ru 4d": 16, "Pd 4d": 8, "the rest": 5}, "states_at_the_fermi_level_per_eV_per_atom_of_its_element": {"Ru 4d": 1.17, "Pd 4d": 1.14, "Pt 5d": 1.15}}, "ground_state": {"method": "r²SCAN", "program": "our DFT code", "energy_above_hull_meV_per_atom": 27, "magnetic_order": "antiferromagnetic"}, "notes_on_the_results": {"notes": ["Within 1.5 eV of the Fermi level the density of states, per eV and atom and averaged over about 0.1 eV, is highest (1.31) at −0.10 eV. Within 1.5 eV of the Fermi level it is lowest (0.31) at the upper end of that range."]}, "run_times": {"this_property": ["Our DFT code, r²SCAN single point with density of states (24 atoms, 225 k-points, 1,377-point k-mesh for the density of states, spin-polarised): 14 min on 16 vCPUs (Intel Xeon)."]}}